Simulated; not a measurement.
{"material": "amorphous Al₂Ba₂O₅ on Ge", "family": "amorphous insulators on silicon, germanium and other cubic channels", "design": {"channel": "Ge", "host": "Ba", "guest": "Al", "share": 0.5, "nitrogen": 0}, "what": "one periodic stack of amorphous Al₂Ba₂O₅ and Ge(001), with two interfaces", "formula": "Al28Ba28Ge88O86", "method": "A stack is periodic, with two abrupt interfaces on Ge(001), and has no native oxide, interlayer, hydrogen or fixed charge. The insulator has just enough extra anions to take the electrons of the faces' cut bonds. The insulator was melted and quenched between the faces by the learned potential PET-MAD, with every mass set to 25 u, under restraints that keep the channel whole, its back bonds free of anions, the anions apart and the film unpolarised. Then r²SCAN relaxed it for up to about eight steps at one k-point, with the channel's inner planes held, and lined up the two sides by the potentials at their atoms. The insulator's edges are medians over 6 cells of the glass alone, which PET-MAD quenched and r²SCAN relaxed. They are from PBE0 with 1/ε∞ of exact exchange, in one snapshot of PET-MAD's zero-point and 300 K vibrations. The channel's edges are HSE06's at r²SCAN's lattice, with the valence edge raised as spin–orbit coupling raises r²SCAN's. The code is our DFT code, but for the channel's lattice and spin–orbit shift and the glass's ε∞, which are VASP's.", "check_against_measurements": {"summary": "This method failed its check, against internal photoemission from one group on 12 channels and photoemission from seven groups on silicon. Between channels, a change in the insulator's conduction edge over the channel's valence edge was 0.68 eV off (root mean square), where 0.5 was allowed and predicting no change gives 0.70. A change of insulator was 0.69 eV off for electrons, against 0.64, and 0.87 for holes, against 0.92. Without silica, both were about twice as far off as predicting no change. Against internal photoemission, the conduction edges of insulators other than silica lay 0.5 eV too low on silicon, on average, and 0.5 eV too high on germanium. Barriers for holes were 0.7 eV too high on average, and Al₂O₃'s and HfO₂'s on silicon 0.9 to 2.3 eV too high. Nine of the alloy channels weren't compared, SiGe among them. The channel's gap, which the barrier for electrons subtracts, is unchecked, as are the density, the permittivity and the bonds.", "properties": {}}, "caveats": ["The potential feels no long-range field, and it sets where the ions near the interface end up, and so the interface's dipole. Melting eight pairs again in r²SCAN moved their mean barriers by up to 0.7 eV, and the standard errors leave that out.", "A stack has a gap if r²SCAN gives it over 0.3 eV at its one k-point. The others are averaged in, and the mean is unsound if they are the majority.", "By our own rule, a cell is partly crystallised if its cations' strongest Bragg peak is over half a perfect crystal's. Glassy ones have 0.15 to 0.4 of it, and some lie between.", "The hybrid's gaps of these glasses can miss those of real films by about 2 eV either way. Silica's is 9.9 eV against a measured 8.9 (Afanas'ev and Stesmans, 2000)."], "against_photoemission": "This very pair wasn't compared. In the check's Al₂O₃ on Ge, the insulator's conduction edge over the channel's valence edge is 0.58 eV above one group's measured value, and the barrier for holes is 0.48 eV above what follows from that group's gap of the insulator. This design may miss by another amount.", "this_stack": {"electron_barrier_ev": 3.233, "hole_barrier_ev": 1.702, "r2scan_gap_at_one_k_point_ev": 0.288}, "mean_of_all_stacks": {"electron_barrier_ev": 2.662, "hole_barrier_ev": 2.274, "percent_with_a_gap": 70.0}, "partly_crystallised": false, "strongest_bragg_peak_of_the_cations": 0.188, "mean_atom_of_the_channel_faces": {"bonds_to_insulator_anions": 1.938, "bonds_to_insulator_cations": 0.062, "bonds_along_the_face": 0.0, "share_with_under_four_bonds": 0.062}, "largest_force_left_ev_angstrom": 0.114, "quench_ps": 13.8, "structure_from_learned_potential": {"lattice_angstrom": [[11.361, 0.0, 0.0], [0.0, 11.361, 0.0], [0.0, 0.0, 35.892]], "sites_fractional": [["Ge", 0.9814, 0.9867, 0.3993], ["Ge", 0.2796, 0.2669, 0.4009], ["Ge", 0.9809, 0.4655, 0.4024], ["Ge", 0.2574, 0.7661, 0.3892], ["Ge", 0.4889, 0.9788, 0.3952], ["Ge", 0.7508, 0.2752, 0.3924], ["Ge", 0.4814, 0.4999, 0.3977], ["Ge", 0.7673, 0.757, 0.4023], ["Ge", 0.1269, 0.3677, 0.3607], ["Ge", 0.3819, 0.1285, 0.3577], ["Ge", 0.1201, 0.8876, 0.3546], ["Ge", 0.3697, 0.6217, 0.3538], ["Ge", 0.6196, 0.3919, 0.355], ["Ge", 0.8688, 0.1255, 0.3582], ["Ge", 0.6359, 0.8671, 0.3576], ["Ge", 0.8796, 0.6231, 0.3609], ["Ge", 0.001, 0.2467, 0.3189], ["Ge", 0.2529, 0.0076, 0.317], ["Ge", 0.0005, 0.749, 0.3182], ["Ge", 0.2434, 0.4942, 0.3174], ["Ge", 0.5025, 0.2532, 0.3173], ["Ge", 0.7493, 0.0001, 0.3173], ["Ge", 0.5019, 0.7495, 0.3174], ["Ge", 0.7547, 0.5074, 0.3173], ["Ge", 0.125, 0.125, 0.277], ["Ge", 0.375, 0.375, 0.277], ["Ge", 0.125, 0.625, 0.277], ["Ge", 0.375, 0.875, 0.277], ["Ge", 0.625, 0.125, 0.277], ["Ge", 0.875, 0.375, 0.277], ["Ge", 0.625, 0.625, 0.277], ["Ge", 0.875, 0.875, 0.277], ["Ge", 0.0, 0.0, 0.2374], ["Ge", 0.25, 0.25, 0.2374], ["Ge", 0.0, 0.5, 0.2374], ["Ge", 0.25, 0.75, 0.2374], ["Ge", 0.5, 0.0, 0.2374], ["Ge", 0.75, 0.25, 0.2374], ["Ge", 0.5, 0.5, 0.2374], ["Ge", 0.75, 0.75, 0.2374], ["Ge", 0.125, 0.375, 0.1978], ["Ge", 0.375, 0.125, 0.1978], ["Ge", 0.125, 0.875, 0.1978], ["Ge", 0.375, 0.625, 0.1978], ["Ge", 0.625, 0.375, 0.1978], ["Ge", 0.875, 0.125, 0.1978], ["Ge", 0.625, 0.875, 0.1978], ["Ge", 0.875, 0.625, 0.1978], ["Ge", 0.0, 0.25, 0.1583], ["Ge", 0.25, 0.0, 0.1583], ["Ge", 0.0, 0.75, 0.1583], ["Ge", 0.25, 0.5, 0.1583], ["Ge", 0.5, 0.25, 0.1583], ["Ge", 0.75, 0.0, 0.1583], ["Ge", 0.5, 0.75, 0.1583], ["Ge", 0.75, 0.5, 0.1583], ["Ge", 0.125, 0.125, 0.1187], ["Ge", 0.375, 0.375, 0.1187], ["Ge", 0.125, 0.625, 0.1187], ["Ge", 0.375, 0.875, 0.1187], ["Ge", 0.625, 0.125, 0.1187], ["Ge", 0.875, 0.375, 0.1187], ["Ge", 0.625, 0.625, 0.1187], ["Ge", 0.875, 0.875, 0.1187], ["Ge", 0.9968, 0.0027, 0.0783], ["Ge", 0.2532, 0.2489, 0.0777], ["Ge", 0.0032, 0.4957, 0.0809], ["Ge", 0.2508, 0.7496, 0.0791], ["Ge", 0.5009, 0.001, 0.0784], ["Ge", 0.7524, 0.2476, 0.0766], ["Ge", 0.5021, 0.4986, 0.0773], ["Ge", 0.7481, 0.7515, 0.0782], ["Ge", 0.1202, 0.3701, 0.0396], ["Ge", 0.3797, 0.1266, 0.0376], ["Ge", 0.1297, 0.883, 0.0415], ["Ge", 0.3765, 0.6258, 0.0385], ["Ge", 0.6304, 0.3792, 0.0365], ["Ge", 0.8723, 0.1146, 0.0347], ["Ge", 0.6234, 0.8754, 0.0376], ["Ge", 0.8801, 0.6217, 0.0436], ["Ge", 0.9807, 0.2645, 0.9982], ["Ge", 0.2581, 0.9936, 0.9993], ["Ge", 0.0172, 0.7377, 0.0072], ["Ge", 0.2288, 0.5157, 0.0022], ["Ge", 0.533, 0.2258, 0.9992], ["Ge", 0.7336, 0.9977, 0.9921], ["Ge", 0.4702, 0.7796, 0.0001], ["Ge", 0.7769, 0.4953, 0.9995], ["Ba", 0.6735, 0.854, 0.8108], ["O", 0.226, 0.2541, 0.8636], ["O", 0.2362, 0.482, 0.9533], ["O", 0.8057, 0.1883, 0.628], ["Ba", 0.2895, 0.5725, 0.4732], ["Ba", 0.4933, 0.2462, 0.4763], ["O", 0.643, 0.1238, 0.9838], ["O", 0.2794, 0.1981, 0.7553], ["Al", 0.612, 0.988, 0.7195], ["O", 0.3634, 0.8524, 0.8953], ["Al", 0.5683, 0.4723, 0.6499], ["O", 0.6055, 0.8073, 0.8921], ["Al", 0.8781, 0.6617, 0.9372], ["O", 0.4475, 0.383, 0.7359], ["O", 0.1398, 0.4487, 0.5164], ["O", 0.3511, 0.8142, 0.6765], ["O", 0.8649, 0.9473, 0.5977], ["O", 0.6724, 0.0314, 0.7637], ["O", 0.028, 0.0293, 0.4437], ["O", 0.8687, 0.3594, 0.4127], ["Al", 0.175, 0.2105, 0.6138], ["Ba", 0.0143, 0.6454, 0.847], ["Al", 0.7119, 0.7089, 0.6913], ["Al", 0.7767, 0.1237, 0.8694], ["Ba", 0.9681, 0.5639, 0.6626], ["O", 0.1577, 0.8428, 0.5248], ["O", 0.1894, 0.0141, 0.7987], ["O", 0.7625, 0.9171, 0.4956], ["O", 0.6118, 0.3237, 0.6566], ["O", 0.1858, 0.5652, 0.6668], ["O", 0.6492, 0.8393, 0.7091], ["O", 0.7691, 0.9397, 0.9482], ["O", 0.0442, 0.131, 0.6156], ["O", 0.775, 0.9702, 0.8696], ["O", 0.6125, 0.5832, 0.6851], ["Ba", 0.4234, 0.1665, 0.5686], ["O", 0.5132, 0.7547, 0.9541], ["O", 0.5099, 0.2246, 0.7951], ["Al", 0.5651, 0.2791, 0.8399], ["O", 0.198, 0.0465, 0.959], ["Ba", 0.0603, 0.6625, 0.5685], ["O", 0.3348, 0.7883, 0.7533], ["O", 0.5139, 0.0245, 0.922], ["O", 0.2488, 0.7726, 0.8278], ["O", 0.0307, 0.113, 0.7503], ["O", 0.0293, 0.2327, 0.9535], ["Al", 0.2374, 0.7989, 0.8777], ["O", 0.7596, 0.5708, 0.9559], ["O", 0.7571, 0.7496, 0.6437], ["Ba", 0.389, 0.2135, 0.6826], ["Ba", 0.3686, 0.0508, 0.8465], ["Ba", 0.005, 0.002, 0.9194], ["O", 0.2912, 0.1139, 0.6244], ["O", 0.8627, 0.5759, 0.5954], ["O", 0.2559, 0.2023, 0.4442], ["O", 0.9458, 0.7713, 0.9657], ["O", 0.3783, 0.3983, 0.5285], ["Ba", 0.9885, 0.8558, 0.7291], ["O", 0.1976, 0.3287, 0.6443], ["O", 0.652, 0.2036, 0.5263], ["Ba", 0.5179, 0.8809, 0.638], ["O", 0.6443, 0.7476, 0.5753], ["Al", 0.2418, 0.406, 0.5513], ["O", 0.8392, 0.6674, 0.715], ["O", 0.3806, 0.385, 0.4155], ["O", 0.9089, 0.9774, 0.6665], ["Ba", 0.1134, 0.2059, 0.5031], ["O", 0.1756, 0.6845, 0.9021], ["Ba", 0.6455, 0.4688, 0.7506], ["Al", 0.492, 0.8745, 0.9187], ["Al", 0.3812, 0.7699, 0.799], ["O", 0.209, 0.9747, 0.7174], ["O", 0.888, 0.8629, 0.4103], ["Al", 0.2565, 0.4693, 0.6364], ["O", 0.2003, 0.264, 0.5672], ["O", 0.3488, 0.498, 0.8674], ["O", 0.3312, 0.3963, 0.805], ["Al", 0.3439, 0.8953, 0.7179], ["Ba", 0.4469, 0.6201, 0.5714], ["O", 0.929, 0.3304, 0.5068], ["Ba", 0.5323, 0.587, 0.9051], ["Ba", 0.2673, 0.2534, 0.9304], ["O", 0.3451, 0.8286, 0.5858], ["O", 0.6945, 0.1863, 0.8313], ["O", 0.9877, 0.5576, 0.9254], ["O", 0.0069, 0.7665, 0.6371], ["Ba", 0.9555, 0.8073, 0.4835], ["O", 0.3879, 0.7507, 0.5106], ["O", 0.8368, 0.7429, 0.8986], ["Ba", 0.7792, 0.3563, 0.5681], ["Al", 0.6605, 0.1733, 0.7817], ["Al", 0.2394, 0.3994, 0.8473], ["O", 0.4589, 0.9991, 0.7154], ["O", 0.6649, 0.0956, 0.6883], ["Ba", 0.26, 0.9555, 0.4611], ["Al", 0.1332, 0.592, 0.9364], ["Al", 0.1336, 0.885, 0.8175], ["O", 0.5068, 0.0108, 0.4421], ["O", 0.6313, 0.5285, 0.6088], ["Al", 0.565, 0.1683, 0.9188], ["O", 0.1296, 0.638, 0.9866], ["O", 0.4124, 0.4759, 0.6455], ["Al", 0.7422, 0.8661, 0.9038], ["Al", 0.3096, 0.8595, 0.5388], ["O", 0.1949, 0.7375, 0.4322], ["O", 0.0427, 0.4843, 0.4465], ["O", 0.3781, 0.8636, 0.4025], ["Ba", 0.3583, 0.6042, 0.7091], ["O", 0.5705, 0.0959, 0.6162], ["Ba", 0.8716, 0.1795, 0.7089], ["O", 0.5701, 0.4328, 0.8351], ["O", 0.9238, 0.1666, 0.871], ["Al", 0.3858, 0.2969, 0.7706], ["O", 0.494, 0.2663, 0.9534], ["O", 0.9439, 0.6025, 0.5098], ["O", 0.6682, 0.2256, 0.4295], ["O", 0.0152, 0.8137, 0.7977], ["O", 0.4711, 0.8857, 0.8128], ["O", 0.4922, 0.2263, 0.8786], ["Al", 0.9962, 0.4676, 0.4954], ["Al", 0.7289, 0.6501, 0.6021], ["O", 0.355, 0.004, 0.5233], ["Ba", 0.5775, 0.8023, 0.4743], ["O", 0.2361, 0.5088, 0.5882], ["Al", 0.6595, 0.1769, 0.6463], ["Al", 0.8807, 0.8514, 0.6367], ["O", 0.0939, 0.4445, 0.8402], ["Al", 0.181, 0.0775, 0.7529], ["Ba", 0.8895, 0.3504, 0.9106], ["Ba", 0.8017, 0.1379, 0.4786], ["Ba", 0.6845, 0.9664, 0.5582], ["Ba", 0.0465, 0.2211, 0.8161], ["Al", 0.9082, 0.0721, 0.6248], ["O", 0.1253, 0.905, 0.8675], ["O", 0.5115, 0.5763, 0.438], ["O", 0.3621, 0.8838, 0.9868], ["O", 0.7129, 0.1967, 0.9079], ["O", 0.7436, 0.2774, 0.7588], ["O", 0.4583, 0.6332, 0.8034], ["Al", 0.4316, 0.5005, 0.8253], ["O", 0.871, 0.3758, 0.9857], ["Ba", 0.1904, 0.9116, 0.6351]]}, "structure_after_r2scan": {"lattice_angstrom": [[11.361, 0.0, 0.0], [0.0, 11.361, 0.0], [0.0, 0.0, 35.892]], "sites_fractional": [["Ge", 0.9803, 0.9859, 0.3998], ["Ge", 0.2773, 0.2605, 0.4018], ["Ge", 0.9763, 0.466, 0.4022], ["Ge", 0.2569, 0.7698, 0.3914], ["Ge", 0.4964, 0.9705, 0.3972], ["Ge", 0.7468, 0.2754, 0.3913], ["Ge", 0.4802, 0.494, 0.3976], ["Ge", 0.762, 0.7611, 0.4064], ["Ge", 0.1254, 0.3656, 0.36], ["Ge", 0.3847, 0.1233, 0.3584], ["Ge", 0.1195, 0.8859, 0.3548], ["Ge", 0.3694, 0.6243, 0.3553], ["Ge", 0.6178, 0.3911, 0.3531], ["Ge", 0.868, 0.1248, 0.3581], ["Ge", 0.6374, 0.8612, 0.3559], ["Ge", 0.8733, 0.628, 0.3604], ["Ge", 0.999, 0.2463, 0.3186], ["Ge", 0.253, 0.0059, 0.3175], ["Ge", 0.9989, 0.748, 0.3183], ["Ge", 0.2447, 0.4947, 0.318], ["Ge", 0.5005, 0.2513, 0.3171], ["Ge", 0.7484, 0.9989, 0.3173], ["Ge", 0.4999, 0.7486, 0.3172], ["Ge", 0.7552, 0.5078, 0.3169], ["Ge", 0.125, 0.125, 0.277], ["Ge", 0.375, 0.375, 0.277], ["Ge", 0.125, 0.625, 0.277], ["Ge", 0.375, 0.875, 0.277], ["Ge", 0.625, 0.125, 0.277], ["Ge", 0.875, 0.375, 0.277], ["Ge", 0.625, 0.625, 0.277], ["Ge", 0.875, 0.875, 0.277], ["Ge", 0.0, 0.0, 0.2374], ["Ge", 0.25, 0.25, 0.2374], ["Ge", 0.0, 0.5, 0.2374], ["Ge", 0.25, 0.75, 0.2374], ["Ge", 0.5, 0.0, 0.2374], ["Ge", 0.75, 0.25, 0.2374], ["Ge", 0.5, 0.5, 0.2374], ["Ge", 0.75, 0.75, 0.2374], ["Ge", 0.125, 0.375, 0.1978], ["Ge", 0.375, 0.125, 0.1978], ["Ge", 0.125, 0.875, 0.1978], ["Ge", 0.375, 0.625, 0.1978], ["Ge", 0.625, 0.375, 0.1978], ["Ge", 0.875, 0.125, 0.1978], ["Ge", 0.625, 0.875, 0.1978], ["Ge", 0.875, 0.625, 0.1978], ["Ge", 0.0, 0.25, 0.1583], ["Ge", 0.25, 0.0, 0.1583], ["Ge", 0.0, 0.75, 0.1583], ["Ge", 0.25, 0.5, 0.1583], ["Ge", 0.5, 0.25, 0.1583], ["Ge", 0.75, 0.0, 0.1583], ["Ge", 0.5, 0.75, 0.1583], ["Ge", 0.75, 0.5, 0.1583], ["Ge", 0.125, 0.125, 0.1187], ["Ge", 0.375, 0.375, 0.1187], ["Ge", 0.125, 0.625, 0.1187], ["Ge", 0.375, 0.875, 0.1187], ["Ge", 0.625, 0.125, 0.1187], ["Ge", 0.875, 0.375, 0.1187], ["Ge", 0.625, 0.625, 0.1187], ["Ge", 0.875, 0.875, 0.1187], ["Ge", 0.9973, 0.0019, 0.079], ["Ge", 0.2535, 0.2485, 0.0781], ["Ge", 0.0038, 0.4953, 0.0812], ["Ge", 0.2503, 0.7497, 0.079], ["Ge", 0.5009, 0.0009, 0.0787], ["Ge", 0.7516, 0.2476, 0.0765], ["Ge", 0.5015, 0.4988, 0.078], ["Ge", 0.7475, 0.7516, 0.0788], ["Ge", 0.1204, 0.3685, 0.0395], ["Ge", 0.3797, 0.1257, 0.0376], ["Ge", 0.1287, 0.8836, 0.0412], ["Ge", 0.3772, 0.6253, 0.0385], ["Ge", 0.628, 0.3799, 0.0365], ["Ge", 0.8729, 0.1138, 0.0351], ["Ge", 0.6214, 0.8747, 0.0378], ["Ge", 0.8807, 0.6231, 0.0443], ["Ge", 0.9808, 0.2631, 0.9983], ["Ge", 0.2578, 0.9943, 0.9992], ["Ge", 0.017, 0.7372, 0.0073], ["Ge", 0.2289, 0.5148, 0.0032], ["Ge", 0.5305, 0.2275, 0.9986], ["Ge", 0.7302, 0.0004, 0.9933], ["Ge", 0.4675, 0.78, 0.0003], ["Ge", 0.7791, 0.4933, 0.0015], ["Ba", 0.6691, 0.8478, 0.8144], ["O", 0.2064, 0.2283, 0.8584], ["O", 0.2389, 0.4804, 0.9544], ["O", 0.8013, 0.1446, 0.6242], ["Ba", 0.269, 0.5565, 0.4721], ["Ba", 0.5105, 0.3181, 0.4791], ["O", 0.65, 0.1334, 0.9865], ["O", 0.2734, 0.1718, 0.7534], ["Al", 0.6007, 0.9586, 0.718], ["O", 0.3627, 0.843, 0.8956], ["Al", 0.5611, 0.4386, 0.6484], ["O", 0.6001, 0.8193, 0.8917], ["Al", 0.878, 0.658, 0.9379], ["O", 0.4443, 0.3556, 0.7327], ["O", 0.1323, 0.4196, 0.5144], ["O", 0.3393, 0.7822, 0.6772], ["O", 0.8859, 0.899, 0.6005], ["O", 0.6634, 0.01, 0.7613], ["O", 0.0261, 0.0284, 0.4439], ["O", 0.8622, 0.3634, 0.4106], ["Al", 0.1802, 0.1688, 0.6097], ["Ba", 0.0141, 0.6268, 0.8473], ["Al", 0.6956, 0.6757, 0.6923], ["Al", 0.7686, 0.1178, 0.8698], ["Ba", 0.9552, 0.5297, 0.6671], ["O", 0.1635, 0.8362, 0.52], ["O", 0.1677, 0.9983, 0.7974], ["O", 0.7596, 0.8931, 0.4977], ["O", 0.6074, 0.2887, 0.6513], ["O", 0.1746, 0.5167, 0.6674], ["O", 0.6374, 0.8099, 0.7084], ["O", 0.7665, 0.9397, 0.9499], ["O", 0.0471, 0.0937, 0.6156], ["O", 0.7812, 0.9657, 0.8721], ["O", 0.5969, 0.5507, 0.6837], ["Ba", 0.4282, 0.1306, 0.5618], ["O", 0.5126, 0.7582, 0.9545], ["O", 0.499, 0.2009, 0.7938], ["Al", 0.5544, 0.2557, 0.8388], ["O", 0.1978, 0.0492, 0.9592], ["Ba", 0.0598, 0.643, 0.5735], ["O", 0.3302, 0.7555, 0.7544], ["O", 0.5049, 0.0248, 0.9301], ["O", 0.238, 0.7672, 0.8293], ["O", 0.0208, 0.0943, 0.7459], ["O", 0.024, 0.2333, 0.953], ["Al", 0.2305, 0.7984, 0.8789], ["O", 0.7656, 0.5682, 0.9585], ["O", 0.7492, 0.7197, 0.6458], ["Ba", 0.3878, 0.1805, 0.6796], ["Ba", 0.3522, 0.0412, 0.8386], ["Ba", 0.9989, 0.008, 0.9196], ["O", 0.2963, 0.0703, 0.6187], ["O", 0.863, 0.5578, 0.598], ["O", 0.2523, 0.2018, 0.4454], ["O", 0.9497, 0.769, 0.9649], ["O", 0.3715, 0.388, 0.5297], ["Ba", 0.9851, 0.8343, 0.7295], ["O", 0.2067, 0.2827, 0.6412], ["O", 0.639, 0.2062, 0.5246], ["Ba", 0.4988, 0.8519, 0.6363], ["O", 0.6383, 0.7193, 0.5763], ["Al", 0.2319, 0.376, 0.5502], ["O", 0.8107, 0.6199, 0.7191], ["O", 0.3724, 0.3833, 0.412], ["O", 0.8962, 0.953, 0.6689], ["Ba", 0.0807, 0.1949, 0.499], ["O", 0.1877, 0.6744, 0.903], ["Ba", 0.6427, 0.4492, 0.7506], ["Al", 0.4882, 0.8793, 0.9201], ["Al", 0.3718, 0.7516, 0.8009], ["O", 0.1997, 0.9434, 0.7186], ["O", 0.8808, 0.8682, 0.4106], ["Al", 0.2482, 0.4289, 0.6354], ["O", 0.1973, 0.228, 0.5627], ["O", 0.3261, 0.46, 0.8663], ["O", 0.3204, 0.3752, 0.801], ["Al", 0.3347, 0.8632, 0.7188], ["Ba", 0.4357, 0.5791, 0.5741], ["O", 0.9101, 0.3285, 0.5057], ["Ba", 0.465, 0.6143, 0.8982], ["Ba", 0.2649, 0.2519, 0.925], ["O", 0.315, 0.7788, 0.5862], ["O", 0.6823, 0.1613, 0.8301], ["O", 0.9891, 0.5552, 0.9251], ["O", 0.0, 0.7372, 0.6542], ["Ba", 0.9668, 0.7955, 0.4832], ["O", 0.3754, 0.6954, 0.5135], ["O", 0.83, 0.7367, 0.8999], ["Ba", 0.773, 0.3335, 0.5695], ["Al", 0.6493, 0.1508, 0.7801], ["Al", 0.2202, 0.3719, 0.8416], ["O", 0.4475, 0.9687, 0.7151], ["O", 0.6484, 0.0637, 0.6848], ["Ba", 0.2684, 0.9572, 0.4657], ["Al", 0.1335, 0.5881, 0.9375], ["Al", 0.1165, 0.8731, 0.8192], ["O", 0.5342, 0.9945, 0.4428], ["O", 0.631, 0.497, 0.6085], ["Al", 0.5524, 0.1644, 0.9183], ["O", 0.1281, 0.6348, 0.9875], ["O", 0.4054, 0.4444, 0.6425], ["Al", 0.7404, 0.8621, 0.9056], ["Al", 0.3089, 0.8161, 0.5387], ["O", 0.1928, 0.7412, 0.434], ["O", 0.033, 0.4845, 0.4468], ["O", 0.378, 0.8651, 0.4049], ["Ba", 0.3478, 0.5707, 0.7075], ["O", 0.5689, 0.0594, 0.6107], ["Ba", 0.8544, 0.1551, 0.707], ["O", 0.5577, 0.4077, 0.8327], ["O", 0.9118, 0.1708, 0.8717], ["Al", 0.3784, 0.274, 0.7674], ["O", 0.4884, 0.2648, 0.9529], ["O", 0.9579, 0.5977, 0.5124], ["O", 0.6562, 0.2323, 0.4269], ["O", 0.9994, 0.7971, 0.8008], ["O", 0.4636, 0.8678, 0.8124], ["O", 0.4759, 0.2047, 0.877], ["Al", 0.989, 0.4589, 0.4964], ["Al", 0.7241, 0.623, 0.6035], ["O", 0.3966, 0.9384, 0.523], ["Ba", 0.5625, 0.7853, 0.4836], ["O", 0.2188, 0.4728, 0.5883], ["Al", 0.6532, 0.1404, 0.6419], ["Al", 0.8762, 0.8177, 0.643], ["O", 0.0788, 0.4243, 0.8335], ["Al", 0.1696, 0.0564, 0.7508], ["Ba", 0.8742, 0.3494, 0.9117], ["Ba", 0.7559, 0.1032, 0.4756], ["Ba", 0.7008, 0.9292, 0.5634], ["Ba", 0.0208, 0.2032, 0.8118], ["Al", 0.9118, 0.0351, 0.6254], ["O", 0.1169, 0.9001, 0.8692], ["O", 0.515, 0.5465, 0.4413], ["O", 0.3497, 0.8735, 0.9877], ["O", 0.6983, 0.1943, 0.9062], ["O", 0.7362, 0.2548, 0.7586], ["O", 0.4416, 0.6177, 0.8145], ["Al", 0.4178, 0.4716, 0.8257], ["O", 0.8683, 0.3712, 0.9876], ["Ba", 0.1802, 0.8812, 0.6363]]}, "definitions": "The barrier for holes is the channel's valence edge less the insulator's, and that for electrons is the insulator's conduction edge less the channel's. By our own rule, the glass's valence edge passes over one filled level for every 20 anions, which in oxides usually puts it 0.2 to 0.7 eV under the highest, and with nitrogen can put it further. Its conduction edge passes over up to as many empty levels that are spread over fewer than ten atoms.", "run_times": ["r²SCAN and HSE06 on the channel's crystal in our DFT code (8 atoms): 44 s on 16 vCPUs (Intel Xeon).", "melt, quench and vibrations of the glass with PET-MAD, 6 runs (108 atoms): 2,791 to 3,076 s each on 4 vCPUs (AMD EPYC).", "r²SCAN relaxation of the glass in our DFT code, 6 runs (108 atoms): 156 to 1,293 s each on 16 vCPUs (AMD EPYC, Intel Xeon).", "levels of the glass in our DFT code, once with HSE06 and twice with dielectric-dependent PBE0, 6 runs (108 atoms): 213 to 535 s each on 16 vCPUs (AMD EPYC, Intel Xeon).", "melt and quench of the insulator on the channel with PET-MAD, 10 runs (230 atoms): 974 to 2,464 s each on 16 vCPUs (AMD EPYC).", "r²SCAN relaxation of the stack in our DFT code, 10 runs (230 atoms): 240 to 545 s each on 16 vCPUs (AMD EPYC, Intel Xeon)."]}